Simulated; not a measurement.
{"formula": "BaZn13", "space_group": "Fm-3c", "property": "surface energy and work function", "of": {"face": "(1 1 1)", "terminations": ["Ba, with 3 Zn at 0.34 Å beneath it as cut", "3 Zn, with 3 Zn at 1.00 Å and Zn at 1.42 Å beneath it as cut"]}, "method": {"name": "r²SCAN on a slab", "program": "dft", "known_error": "In our r²SCAN tests, work functions were 0.2 eV too low on average and up to 0.7 (37 faces of 16 crystals), and five elements' mean surface energies within 21% of measurement; compounds' are untested."}, "notes": ["The surface stress is rough: in our test on one face of a metal, it went from 0.8 to 1.9 N/m with the mesh and the thickness.", "The cut breaks 46.6 Zn–Zn (2.62 to 2.91 Å) and 18.6 Ba–Zn (3.55 Å) bonds per nm², for the two new faces together.", "The slab's two sides differ, so its energy and stress are their means, and any pair of numbers is in the order of the terminations.", "The slab is bare and stoichiometric. A learned potential (PET-OMat) chose its cut and starting positions, from which r²SCAN relaxed it, with its middle held. A reconstruction may have been missed, and no other thickness was tried."], "structure": {"cell": {"a": 12.192}, "sites": [["Ba", "8a", 0.25, 0.25, 0.25], ["Zn", "8b", 0, 0, 0], ["Zn", "96i", 0, 0.1194, 0.1786]], "relaxed_in": "r²SCAN", "starting_structure": "a calculated one from the Materials Project", "slab": {"atoms": 56, "thickness_A": 14.1, "surface_cell": {"a": 8.62, "b": 8.62, "gamma": 120.0}}}, "values": {"mean_surface_energy_J_per_m2": 1.12, "work_function_eV": [2.81, 4.04], "mean_tensile_surface_stress_averaged_over_directions_N_per_m": 0.7, "outer_atoms_move_out_from_slab_middle_A": [{"Ba": -0.01}, {"Zn": -0.38}]}, "ground_state": {"method": "r²SCAN", "program": "dft", "energy_above_hull_meV_per_atom": 0, "magnetic_order": "none"}, "notes_on_the_results": {"notes": ["Another cut of this face gives 1.11 J/m²."]}, "run_times": {"this_property": ["The learned potential PET-OMat, first guess at the structure, which DFT may not use (28 atoms): 12 s on 4 vCPUs (AMD EPYC).", "The learned potential PET-OMat, screening and relaxations of candidate slabs, 5 runs: from 67 s (at most 112 atoms, 1 face) to 3.0 min (at most 112 atoms, 6 faces) on 16 vCPUs (AMD EPYC), summing to 10 min.", "r²SCAN relaxation in a fixed cell, 6 runs (cell with vacuum): from 45 s (56 atoms, 25 k-points, 4 steps) to 4.3 min (112 atoms, 15 k-points, 4 steps) on 16 vCPUs (AMD EPYC), summing to 11 min.", "r²SCAN single point, 10 runs: from 56 s (56 atoms, 49 k-points, cell with vacuum) to 4.7 min (56 atoms, 280 k-points) on 16 vCPUs (AMD EPYC), summing to 21 min.", "Together these used 11 vCPU-hours.", "These runs were for 6 cuts of its faces together."]}}